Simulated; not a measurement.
{"formula": "Ca3SeS2", "space_group": "Immm", "property": "elastic stiffness", "method": {"name": "r²SCAN, from the stresses under strains of about 1% with the atoms relaxed, at 0 K", "program": "dft", "known_error": "In our tests of r²SCAN on semiconductors and insulators without moments, the bulk modulus was typically 6% from the measured one (167 crystals), and the shear modulus 4%, mostly too high (57)."}, "notes": ["The constants are the independent ones, in Voigt's notation, with x along a and y in the plane of a and b.", "The first three moduli are a polycrystal's, as Hill's means of Reuss's and Voigt's bounds, and they give the sound speeds and the Debye temperature. The hydrostatic bulk modulus is a single crystal's, in the limit of zero pressure. The minimum conductivity is Cahill's estimate of what vibrations alone would carry in the same solid fully disordered, at high temperature, and isn't the crystal's.", "An elastically stable crystal can still have unstable vibrations.", "The remaining notes are on the crystal's structure and ground state.", "The gap in r²SCAN is typically 20 to 30% too narrow, by our tests."], "values": {"bulk_modulus_GPa": 57.9, "shear_modulus_GPa": 40.5, "young_modulus_GPa": 98.6, "poisson_ratio": 0.22, "elastically_stable": true, "elastic_constants_GPa": {"C11": 110, "C12": 22.5, "C13": 41.6, "C22": 128, "C23": 22.4, "C33": 110, "C44": 33.6, "C55": 53.0, "C66": 33.8}, "density_g_per_cm3": 3.02, "hydrostatic_bulk_modulus_GPa": 57.9, "bulk_modulus_bounds_GPa": [57.9, 57.9], "shear_modulus_bounds_GPa": [39.6, 41.5], "universal_anisotropy_index": 0.24, "bulk_over_shear_modulus": 1.43, "young_moduli_along_x_y_z_GPa": [92.7, 122, 92.5], "linear_compressibilities_along_x_y_z_per_TPa": [5.73, 5.79, 5.76], "longitudinal_sound_speed_km_per_s": 6.08, "transverse_sound_speed_km_per_s": 3.66, "mean_sound_speed_km_per_s": 4.05, "debye_temperature_K": 417, "minimum_lattice_thermal_conductivity_W_per_m_K": 0.89}, "structure": {"cell": {"a": 4.08, "b": 5.783, "c": 12.256}, "sites": [["Ca", "2a", 0, 0, 0], ["Ca", "4i", 0, 0, 0.3273], ["Se", "2d", 0.5, 0, 0.5], ["S", "4j", 0.5, 0, 0.1661]], "relaxed_in": "r²SCAN", "starting_structure": "a calculated one from the Alexandria database"}, "ground_state": {"method": "r²SCAN", "program": "dft", "energy_above_hull_meV_per_atom": 9, "magnetic_order": "none"}, "run_times": {"this_property": ["r²SCAN relaxation in a fixed cell for the elastic constants, 6 runs (6 atoms, 128 k-points): from 7 s (2 steps) to 10 s (3 steps) on 4 vCPUs (AMD EPYC), summing to 52 s."]}}